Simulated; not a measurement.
{"formula": "NiAuGe2", "space_group": "P-3m1", "property": "electric field gradients and quadrupole couplings", "method": {"name": "r²SCAN", "program": "our DFT code", "known_error": "These runs use's own PAW data, which differ from the ground state's."}, "notes": ["The gradients are for atoms at rest. Vzz is the tensor's principal value of largest size. A coupling is the size of eQVzz/h, for the isotope's tabulated quadrupole moment Q (Stone, IAEA, INDC(NDS)-0833, 2021).", "Spin–orbit coupling is left out, which can move the gradients at and beside Au. In our tests it moved some heavy elements' by next to nothing, and Bi's in Bi₂Se₃ by over half."], "caution": "Some of these results are doubtful; see the notes after them.", "values": {"sites": {"Ni": {"Vzz_1e21_V_per_m2": -1.23, "asymmetry": 0.0, "isotope": "61Ni", "quadrupole_coupling_size_MHz": 4.82, "highest_NQR_line_MHz": 2.41}, "Au": {"Vzz_1e21_V_per_m2": -24.8, "asymmetry": 0.0, "Vzz_axis": "along c (towards a neighbouring Ni)", "isotope": "197Au", "quadrupole_coupling_size_MHz": 328, "highest_NQR_line_MHz": 164}, "Ge": {"Vzz_1e21_V_per_m2": 5.39, "asymmetry": 0.0, "isotope": "73Ge", "quadrupole_coupling_size_MHz": 25.6, "highest_NQR_line_MHz": 4.26}}}, "structure": {"cell": {"a": 3.788, "c": 5.214}, "sites": [["Ni", "1a", 0, 0, 0], ["Au", "1b", 0, 0, 0.5], ["Ge", "2d", "1/3", "2/3", 0.1943]], "relaxed_in": "r²SCAN", "starting_structure": "a calculated one, made by putting other elements into a structure from the Materials Project or the Crystallography Open Database and relaxing it with the learned potential PET-OMat"}, "ground_state": {"method": "r²SCAN", "program": "our DFT code", "energy_above_hull_meV_per_atom": 42, "magnetic_order": "none"}, "notes_on_the_results": {"notes": ["By Löwdin's projections in our DFT code, Au's d orbitals hold 9.54 electrons, and dxy + dx²−y² − (dxz + dyz)/2 − dz² is +0.04, with z along the axis of Vzz. These counts move charge from anions to cations, so they compare only between sites with like neighbours, and to about 0.03 electron. A positive imbalance makes Vzz more positive, but uneven p orbitals, which aren't counted, often outweigh it.", "The gradient at Au is less sure than the known error says. Those of linear gold(I) were 11 to 38% too small, and those of square-planar gold(III) up to 1.9 mm/s off, most of all where the measured one is near zero.", "The gradient at Ni is less sure than the known error says. In our repeats of gradients over 0.3 × 10²¹ V/m² that passed our other checks, our DFT code's and VASP's sizes differed by over a quarter at 17 of 48 sites of Ni, against 4% of the sites of most other elements.", "At Ni and Ge, a coarser mesh of k-points may change the gradient by up to a quarter, or by 0.04 × 10²¹ V/m² where it is small."]}, "run_times": {"this_property": ["Our DFT code, r²SCAN single point with electric field gradients (4 atoms, 18,432 k-points): 1.8 min on 4 vCPUs (Intel Xeon).", "Our DFT code, r²SCAN single point with electric field gradients on a coarser k-mesh as a check (4 atoms, 7,744 k-points): 28 s on 4 vCPUs (Intel Xeon).", "Our DFT code, r²SCAN single point (4 atoms, 3,900 k-points): 24 s on 4 vCPUs (AMD EPYC).", "Together these used 11 vCPU-minutes."]}}